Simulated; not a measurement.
{"formula": "Ti2Mn2RhIrGe2", "space_group": "P-4m2", "property": "electric field gradients and quadrupole couplings", "method": {"name": "r²SCAN", "program": "dft", "known_error": "These runs use's own PAW data, which differ from the ground state's."}, "notes": ["The gradients are for atoms at rest. Vzz is the tensor's principal value of largest size. A coupling is the size of eQVzz/h, for the isotope's tabulated quadrupole moment Q (Stone, IAEA, INDC(NDS)-0833, 2021). A site's number counts its element's sites in the structure's order.", "Spin–orbit coupling is left out, which can move the gradients at and beside Ir. In our tests it moved some heavy elements' by next to nothing, and Bi's in Bi₂Se₃ by over half.", "The remaining notes are on the crystal's structure and ground state.", "In an intermetallic compound, boride, carbide or silicide of a transition metal, the gap in r²SCAN can be too wide as well as too narrow."], "caution": "Some of these results are doubtful; see the notes after them.", "structure": {"cell": {"a": 4.211, "c": 5.956}, "sites": [["Ti", "2g", 0, 0.5, 0.2499], ["Mn", "1a", 0, 0, 0], ["Mn", "1c", 0.5, 0.5, 0.5], ["Rh", "1b", 0.5, 0.5, 0], ["Ir", "1d", 0, 0, 0.5], ["Ge", "2g", 0, 0.5, 0.7527]], "relaxed_in": "r²SCAN", "starting_structure": "a calculated one from the Open Quantum Materials Database"}, "values": {"sites": {"Ti": {"Vzz_1e21_V_per_m2": 0.92, "asymmetry": 0.98, "isotope": "49Ti", "quadrupole_coupling_size_MHz": 5.52, "highest_NQR_line_MHz": 1.06}, "Mn1": {"Vzz_1e21_V_per_m2": -0.073, "asymmetry": 0.0, "isotope": "55Mn", "quadrupole_coupling_size_MHz": 0.584, "highest_NQR_line_MHz": 0.175}, "Mn2": {"Vzz_1e21_V_per_m2": 0.058, "asymmetry": 0.0, "isotope": "55Mn", "quadrupole_coupling_size_MHz": 0.466, "highest_NQR_line_MHz": 0.14}, "Rh": {"Vzz_1e21_V_per_m2": 0.21, "asymmetry": 0.0}, "Ir": {"Vzz_1e21_V_per_m2": -0.47, "asymmetry": 0.0, "Vzz_axis": "along c", "isotope": "191Ir", "quadrupole_coupling_size_MHz": 9.29, "highest_NQR_line_MHz": 4.64}, "Ge": {"Vzz_1e21_V_per_m2": 0.31, "asymmetry": 0.99, "isotope": "73Ge", "quadrupole_coupling_size_MHz": 1.46, "highest_NQR_line_MHz": 0.223}}}, "ground_state": {"method": "r²SCAN", "program": "dft", "energy_above_hull_meV_per_atom": 152, "magnetic_order": "none"}, "notes_on_the_results": {"notes": ["By Löwdin's projections in the DFT code, Ir's d orbitals hold 8.05 electrons, and dxy + dx²−y² − (dxz + dyz)/2 − dz² is −0.01, with z along the axis of Vzz. These counts move charge from anions to cations, so they compare only between sites with like neighbours, and to about 0.03 electron. A positive imbalance makes Vzz more positive, but uneven p orbitals, which aren't counted, often outweigh it.", "The gradient at Ir is less sure than the known error says.", "Where the asymmetry is near 1, Vzz's sign and axis say little."]}, "run_times": {"this_property": ["r²SCAN single point with electric field gradients (8 atoms, 392 k-points): 33 s on 4 vCPUs (Intel Xeon).", "r²SCAN single point (8 atoms, 392 k-points): 20 s on 4 vCPUs (AMD EPYC).", "Together these used 3.5 vCPU-minutes."]}}